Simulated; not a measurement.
{"formula": "CuCdAlTe3", "space_group": "Cm", "property": "point defect", "of": {"defect": "Cd on Cu's site"}, "method": {"name": "HSE06 supercell at one k-point, with the atoms held where r²SCAN+rVV10 left them after a search in PBEsol, and corrected for its size", "program": "VASP 6.6.1, with our DFT code for the band gap and the permittivities, and pydefect 0.10.1 for the correction", "known_error": "This sort of defect wasn't checked systematically, but donors' levels deeper than 0.1 eV were 0.3 eV from measured ones on average, and anion vacancies' 0.5 eV."}, "notes": ["Charges from +1 to −3 were calculated, in a supercell of 48 atoms whose images lie 10.7 Å apart. There, at one mean-value k-point, away from Γ, VASP relaxed 20 defect structures with PBEsol, and then, with r²SCAN+rVV10, the best at each charge that the defect held. A relaxation stops, often at its first step in the second functional, once it is predicted to gain under 4 meV more in the first or 8 meV in the second, and that gain is counted. One that runs out of steps may have up to 50 meV left. The size correction (after Kumagai and Oba) uses a static permittivity of 10.5 to 10.7 by axis.", "Only the nearest neighbours are listed, so longer bonds may be left out.", "A shallow level's depth isn't the hybrid's own, since the model takes its mass and permittivity from the study in r²SCAN.", "The remaining notes are on the crystal's structure and ground state.", "r²SCAN+rVV10 puts Cu's and Ag's filled d levels too high, so such a compound's gap is typically 0.6 to 1.1 eV too narrow, and can close."], "caution": "Some of these results are doubtful; see the notes after them.", "structure": {"cell": {"a": 14.451, "b": 4.342, "c": 6.21, "beta": 115.33}, "sites": [["Cu", "2a", 0, 0, 0], ["Cd", "2a", 0.3326, 0, 0.3168], ["Al", "2a", 0.6598, 0, 0.6341], ["Te", "2a", 0.1513, 0, 0.8802], ["Te", "2a", 0.5046, 0, 0.2199], ["Te", "2a", 0.8347, 0, 0.606]], "relaxed_in": "r²SCAN+rVV10", "starting_structure": "a calculated one, made by putting other elements into a structure from the Materials Project or the Crystallography Open Database and relaxing it with the learned potential PET-OMat"}, "values": {"host_band_gap_eV": 1.51, "stable_charges": [1, 0], "transition_levels": [{"charges": "+1/0", "above_valence_band_eV": 1.49, "below_conduction_band_eV": 0.02, "kind": "shallow donor"}]}, "ground_state": {"method": "r²SCAN+rVV10", "program": "our DFT code", "energy_above_hull_meV_per_atom": 16, "magnetic_order": "none"}, "repeats": [{"of": "the study of a defect in HSE06", "report": ["Our DFT code repeated one HSE06 run for each charge that counts, on the structure that was picked from VASP's runs, with its own PAW files. Counting from the valence-band top, it has (+1/0) shallow, about 0.018 eV from the conduction-band bottom by a hydrogen-like model (shallow, about 0.018 eV from the conduction-band bottom by a hydrogen-like model). VASP's values are in brackets. Any hydrogen-like estimate comes from our DFT code's own mass. The gap, the step from the supercell's k-point to the true valence-band top and the permittivity weren't repeated. Our DFT code's orbitals weren't examined, so VASP's runs decide which states count. A shallow level is a hydrogen-like estimate, and the search for a deeper state wasn't repeated.", "VASP finds no acceptor level, and the states that our DFT code repeated give none."], "run_times": {"this_calculation": ["Our DFT code, HSE06 single point, 4 runs (48 atoms, 1 k-point): from 62 s (charged cell) to 2.9 min (spin-polarised) on 16 vCPUs (AMD EPYC), summing to 6.5 min.", "pydefect, finite-size charge corrections, 2 runs: 2 s each on 4 vCPUs (Intel Xeon).", "Our DFT code, r²SCAN+rVV10 single point with band energies (6 atoms, 135 k-points, bands at 26 k-points): 19 s on 4 vCPUs (AMD EPYC).", "Together these used 1.8 vCPU-hours."]}}], "notes_on_the_results": {"notes": ["VASP then ran HSE06 on three of the defect's structures and on the perfect cell, with the atoms held. Those are the states that were stable in r²SCAN or might become so, and the hybrid hasn't tested any other charge. The valence-band top is the perfect cell's highest level, moved by r²SCAN's step from its k-point to the true top, and the gap of 1.5 eV is HSE06's by our DFT code. These values leave out spin–orbit coupling, which narrows the ground state's gap by 0.10 eV.", "As the Fermi level rises through the gap, the defect's charge goes from +1 to 0. (+1/0) is shallow: no deeper state of its electron was found, and a hydrogen-like model with a calculated band mass of 0.15 free-electron masses binds it by roughly 0.018 eV. No negative state was found to be stable in the gap (though the crossing (+1/−1) lies only 0.28 eV inside the conduction band).", "Counting from the valence-band top, the study from r²SCAN+rVV10's energies, in the same gap, has (+1/0) shallow, about 0.018 eV from the conduction-band bottom by a hydrogen-like model.", "At a charge of +1, it has 4 Te at 2.77 to 2.83 Å, where Cu had 4 Te at 2.55 to 2.59 Å.", "At a charge of −1 and −3 at least one starting structure didn't settle, or rearranged the whole cell, and is left out."]}, "run_times": {"this_property": ["Our DFT code, r²SCAN single point, 2 runs (6 atoms): 11 s (48 k-points) and 22 s (243 k-points) on 4 vCPUs (AMD EPYC).", "Our DFT code, r²SCAN single point with band energies, 3 runs (6 atoms): from 10 s (48 k-points, bands at 5 k-points) to 23 s (48 k-points, bands at 110 k-points) on 4 vCPUs (AMD EPYC), summing to 46 s.", "Our DFT code, HSE06 single point with band energies (6 atoms, 72 k-points, bands at 1 k-point): 59 s on 16 vCPUs (AMD EPYC).", "Our DFT code, r²SCAN DFPT Γ-point phonons, permittivity and Born charges with their ground state (6 atoms, 135 k-points, further k-points of its own for the field's response): 52 s on 16 vCPUs (AMD EPYC).", "pydefect, finite-size charge corrections, 31 runs: 2 to 3 s each on 4 vCPUs, summing to 69 s.", "Its runs, timed or not, include those on the perfect crystal, and the semilocal search for the defect's structures."]}}